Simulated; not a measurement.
{"formula": "Hf2Ni2Si3", "space_group": "Cmcm", "property": "orbital make-up of the electronic states", "method": {"name": "r²SCAN, with Löwdin's projections of the states", "program": "our DFT code", "known_error": "In our tests on 61 crystals, our DFT code and VASP agreed within 0.05 eV on a centre and 1 point on a share nine times in ten, but another choice of orbitals often changes a share by 10 to 60% of itself, and typically moves a centre by 0.1 eV, or by 0.3 for an early metal's d and 0.7 for a metal's p."}, "notes": ["Our DFT code projects the states on free atoms' orbitals, made orthogonal by Löwdin's method, and our own script averages over energy, so counts and shares are approximate.", "A shell's centre is the mean energy of the middle 80% of its filled states, over all its element's atoms, and its marks are the means around their 10% and 90% points. Its count includes its share of the bonds, so a formally empty shell has one too.", "Energies are from the Fermi level, and states are counted down to −12 eV, or −17 for Hf 5d and Si 3p. A shell may have gaps between its marks, so its centre is a mean and needn't be a level. Weight in a distant band can pull a mark far out, and the centre too.", "Densities of states are of both spins, and are converged to about 5%, except beside narrow peaks and in dips. Those at the Fermi level are averaged over about 0.1 eV, so beside a steep edge they take in its tail.", "The rest of the states lies in shells that aren't named, such as most elements' outer s, or in no orbital, as between the atoms. Most metals' empty p shells aren't projected on, so their neighbours' counts and shares take in part of that weight.", "These states are calculated without spin–orbit coupling, which would split Hf 5d."], "structure": {"cell": {"a": 3.826, "b": 16.439, "c": 6.373}, "sites": [["Hf", "4c", 0, 0.0513, 0.25], ["Hf", "4c", 0, 0.8447, 0.25], ["Ni", "8f", 0, 0.3065, 0.5531], ["Si", "4c", 0, 0.2217, 0.25], ["Si", "8f", 0, 0.4346, 0.0623]], "relaxed_in": "r²SCAN", "starting_structure": "a calculated one from the Alexandria database"}, "values": {"filled_shells": {"Hf 5d": {"electrons_per_atom": 3.3, "centre_eV": -3.37, "lower_mark_eV": -8.1, "upper_mark_eV": -0.7}, "Ni 3d": {"electrons_per_atom": 8.9, "centre_eV": -2.65, "lower_mark_eV": -4.4, "upper_mark_eV": -1.2}, "Si 3p": {"electrons_per_atom": 3.0, "centre_eV": -4.55, "lower_mark_eV": -8.1, "upper_mark_eV": -1.7}}, "states_at_the_fermi_level_per_eV_per_atom": 0.36, "mean_states_per_eV_per_atom_in_ranges_from_the_fermi_level": {"−1.5 to 0 eV": 0.45, "−0.3 to 0 eV": 0.35, "0 to 0.3 eV": 0.36, "0 to 1.5 eV": 0.41}, "shares_at_the_fermi_level_percent": {"Hf 5d": 43, "Ni 3d": 35, "Si 3p": 15, "the rest": 7}, "states_at_the_fermi_level_per_eV_per_atom_of_its_element": {"Hf 5d": 0.53, "Ni 3d": 0.43, "Si 3p": 0.13}}, "ground_state": {"method": "r²SCAN", "program": "our DFT code", "energy_above_hull_meV_per_atom": 52, "magnetic_order": "none"}, "notes_on_the_results": {"notes": ["Within 1.5 eV of the Fermi level the density of states, per eV and atom and averaged over about 0.1 eV, is highest (0.81) at the lower end of that range. Within 1.5 eV of the Fermi level it is lowest (0.32) at +0.80 eV."]}, "run_times": {"this_property": ["Our DFT code, r²SCAN single point with density of states (14 atoms, 600 k-points, 3,564-point k-mesh for the density of states): 82 s on 16 vCPUs (AMD EPYC)."]}}